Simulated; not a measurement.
{"formula": "CaGa4", "space_group": "C2/m", "property": "optical response and colour of a metal", "method": {"name": "r²SCAN", "program": "dft", "known_error": "In our tests on 21 metals, its reflectance near 633 nm missed the measured one by 4 percentage points in the median, but by 19 to 28 in copper, TiN and AuAl₂, and in an earlier test by 38 in VN."}, "notes": ["The spectrum is that of independent particles, without local fields or spin–orbit coupling. The free electrons' damping isn't calculated, but taken as 0.1 eV. The transitions between bands are smeared by 0.1 eV, and their lifetimes, which would smooth peaks and dips, are left out.", "A reflectance is a flat surface's at normal incidence, and the colour is that of its mirror reflection in daylight. They and ε are means over polarisations. The film is free-standing and has that mean ε, and the sunlight is AM1.5G. The sphere is far smaller than the wavelength, and a value for a range is a mean over photon energy. The dip is the lowest clear local minimum from 390 to 750 nm, and its place is only rough.", "The lowest plasmon is taken as the first energy at which ε₁ rises through zero with an ε₂ under 2, or under 5 if that zero is sharp. The strongest peak of energy loss can lie far higher. Over 8 eV ε₁ often grazes zero, so the plasmon can be many eV wide, and another zero could have counted. Its energy hasn't been tested against measurement."], "structure": {"cell": {"a": 6.147, "b": 6.092, "c": 6.07, "beta": 119.13}, "sites": [["Ca", "2a", 0, 0, 0], ["Ga", "4h", 0, 0.2313, 0.5], ["Ga", "4i", 0.4049, 0, 0.7689]], "relaxed_in": "r²SCAN", "starting_structure": "a calculated one from the Materials Project"}, "values": {"unscreened_plasma_energy_of_free_electrons_eV": 3.42, "least_unscreened_plasma_energy_over_polarisations_eV": 2.43, "polarisation_of_plasmon_and_onset": "in the direction in which the crystal conducts best", "lowest_plasmon_eV": 13.44, "interband_onset_eV": null, "reflectance_percent": {"450 nm": 64, "550 nm": 60, "633 nm": 57, "650 nm": 58}, "permittivity_at_633_nm": {"ε1": 4.7, "ε2": 29}, "dip_in_reflectance": {"wavelength_nm": 630, "reflectance_percent": 57}, "interband_ε2": {"0.5 eV": 93, "0.75 eV": 69, "1 eV": 35, "1.25 eV": 28, "1.5 eV": 30, "2 eV": 29, "3 eV": 23, "5 eV": 5.5}, "colour_CIELAB": {"L*": 82, "a*": 0, "b*": -4, "C*": 4}, "sunlight_absorbed_by_an_opaque_piece_percent": 37, "daylight_through_a_10_nm_film_percent": 13, "width_of_hyperbolic_range_eV": 0.0, "absorption_of_a_small_sphere_in_water_um2_per_um3": {"400 to 700 nm": 8.8, "700 to 1350 nm": 3.6}, "mean_interband_ε2_from_800_to_2500_nm": 47}, "ground_state": {"method": "r²SCAN", "program": "dft", "energy_above_hull_meV_per_atom": 0, "magnetic_order": "none"}, "notes_on_the_results": {"notes": ["The free electrons' plasma energy is 3.42 eV (3.9 along a, 3.8 along b and 2.4 perpendicular to the ab plane). The plasmon is given for light polarised in the direction in which the crystal conducts best. That polarisation's ε₁ first rises through zero at 1.84 eV, but with an ε₂ of 26 that is too damped to count as a plasmon. The lowest zero that is sharp, or has little loss, is the plasmon at 13.44 eV.", "For light polarised in the direction in which the crystal conducts best, the ε₂ of the transitions between bands is already over 1 at 0.3 eV, the lowest energy that is looked at, so no onset is given. A clear window, in which it stays under 1 just above the plasmon, is looked for only where the plasmon lies under 5 eV.", "At 633 nm, depending on the polarisation, the reflectance runs from 56 to 60%, a contrast of 4 points.", "The absorption of a small sphere of it in water has no strong, clear peak between 0.5 and 5 eV, but rises to 69 μm² per μm³ by 5 eV. The sphere's plasmon needs ε₁ near −3.5 and a small ε₂.", "From 0.3 eV, the lowest energy that is looked at, to 1.87 eV, ε₁ is negative for one polarisation and positive for another, and that is the widest of several such stretches. But to count as hyperbolic it has to be larger in size than ε₂ in both, and no such range is 0.05 eV wide. Within that stretch it comes nearest at 1.04 eV, where ε is −32 + 44i along b and 29 + 14i nearly perpendicular to the ab plane."]}, "run_times": {"this_property": ["r²SCAN single point with independent-particle optics (5 atoms, 576 k-points, 35 empty bands): 14 min on 4 vCPUs (AMD EPYC)."]}}